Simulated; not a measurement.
{"material": "amorphous SiO₂/largely crystalline HfO₂ with an oxide layer of 75% V and 25% Tc", "family": "dipole layers between amorphous silica and largely crystalline hafnia", "design": {"dopant": "Tc", "codopant": "V", "share": 75}, "added_cations_1e14_per_cm2": {"Tc": 1.81, "V": 5.44}, "method": "Learned potentials made this structure. NEP89 quenched the two films, and PET-MAD relaxed them, and then, with every mass set to 25 u, melted the middle of the stack at 5000 K, held it at 3200 K for 4.5 ps, cooled it to 1400 K in 9 ps and then to 100 K, and relaxed it. r²SCAN at 500 eV (PAW, Γ point, dipole correction) then relaxed it for up to 12 steps, towards 0.12 eV/Å. Atoms tagged 0 stayed where the potentials put them, and those tagged 2 moved as one body. The undoped stacks' and crystalline oxides' values were calculated beforehand in the DFT code, with the same PAW files. A threshold shift is the vacuum step of a blank, which is the same stack with a layer of HfO₂, less this stack's. In trials with Tc alone, no chain of bonds joined the silica to the hafnia in 8 of 11 cells. The shift of such a cell is that of two separate faces with the oxide between them, and not of a bonded gate stack.", "check_against_measurements": "This method missed its check: for six elements, differences between mean shifts were 0.32 V off, where 0.25 was allowed and predicting no change gives 0.44. That supports a large change's direction, and not its size. The other quantities are unchecked. No measured shift was compared for Tc. No measured shift was compared for V.", "limits": "There is no silicon channel, gate metal or fixed charge, and the layer was put at the interface by hand. The potentials have no explicit long-range electrostatics. PET-MAD's energies favour large dipoles more than r²SCAN's do, so it probably exaggerates differences between layers. The slab's free faces can set its gap. The melt's height is fixed by an assumed volume for each oxide, which the added thickness mostly repeats.", "note": "This is one small glass. Its step scatters from glass to glass by 0.6 to 1.2 V, depending on the layer, so only the mean of many is a prediction. A state's shares are as the DFT code divides it among the atoms, and another division would give other shares.", "zero_of_the_shifts": "The blank only adds HfO₂ to HfO₂, which should shift nothing, yet its vacuum step lies 0.26 ± 0.05 V from that of the stack with no layer, for an unknown cause. So the zero of these shifts is unsure by about that much, and those from the blank were mostly more negative than the measured ones. This layer's mean shift is negative from the blank and positive from the stack with no layer, so the calculation doesn't show which way it moves a threshold.", "r2SCAN": {"vacuum_step_hafnia_less_silica_eV": -1.693, "slab_gap_eV": 1.779, "highest_filled_state_shares": {"O": 0.96, "Si": 0.0, "Hf": 0.04, "V": 0.0, "Tc": 0.0}, "lowest_empty_state_shares": {"O": 0.46, "Si": 0.0, "Hf": 0.03, "V": 0.02, "Tc": 0.48}, "threshold_shift_V": 0.777, "largest_force_left_eV_per_angstrom": 0.084, "dopants": {"Tc": {"effective_coordination_number": 4.08, "oxygen_bond_angstrom": 1.75, "share_of_its_oxygens_on_Si": 0.1, "share_of_its_oxygens_on_Hf": 0.6}, "V": {"effective_coordination_number": 3.69, "oxygen_bond_angstrom": 1.706, "share_of_its_oxygens_on_Si": 0.23, "share_of_its_oxygens_on_Hf": 0.55}}, "Si_O_Si_bridges": 44, "oxygens_on_one_Si": 8, "O_O_bonds": 0}, "structure_from_the_learned_potentials": {"cell_angstrom": [10.5, 10.5, 31.0], "elements": "O O O O O O O O O O Si O O Si O Si O Si Si Si O O Si O Si Si O O O O O O O O O Si Si Si Si O O O O Si Si Si Si O O O O O O Si O Si Si Si O Si Si O O O Si O O O O O O O O O Hf O O Hf O O O O Hf Hf O Hf Hf O O O O O O O Hf Hf Hf O O O Hf O O O O Hf O O O O O Hf Hf O O O O Hf O O O Hf Hf O O Hf Hf O O O Hf O Hf O O Hf Hf O Hf O Hf O O O V O Tc V O O O O O O O O V O O O O O V O Tc O O O O O V V O O", "tags": "111111010110011001101100110001111110100000001100101011010100010101000000212212122222111121121111122112211112221212222211212122112222211111212211111111111111111111111111111111", "positions_angstrom": [[3.361, 2.775, 10.81], [5.216, 6.444, 13.367], [9.6, 10.306, 11.035], [1.538, 0.499, 10.013], [0.007, 4.311, 13.092], [9.035, 2.153, 12.344], [4.453, 9.65, 6.956], [10.093, 0.064, 13.534], [8.537, 1.467, 6.508], [9.115, 6.352, 11.312], [3.799, 4.243, 11.399], [7.376, 3.233, 5.195], [0.946, 4.693, 7.197], [5.913, 4.971, 13.335], [5.721, 0.189, 10.827], [6.876, 3.673, 9.118], [5.668, 2.308, 6.72], [5.904, 0.056, 12.447], [1.921, 2.072, 10.394], [7.638, 4.477, 6.236], [7.454, 4.757, 10.134], [6.982, 2.118, 9.592], [7.037, 1.801, 5.98], [3.736, 7.984, 9.015], [0.655, 0.073, 14.745], [0.027, 10.346, 9.708], [4.227, 7.091, 6.609], [0.634, 2.072, 6.788], [2.06, 8.692, 7.09], [9.86, 3.942, 10.567], [5.26, 4.104, 12.129], [3.83, 5.493, 10.315], [7.508, 0.132, 12.722], [1.026, 2.326, 11.708], [5.673, 4.308, 14.828], [10.15, 5.696, 7.22], [8.421, 6.487, 12.772], [1.544, 3.213, 7.526], [5.978, 0.838, 9.367], [6.539, 0.26, 5.603], [0.088, 8.867, 8.922], [5.784, 6.479, 8.585], [7.687, 3.846, 7.734], [4.573, 2.698, 7.846], [5.798, 7.681, 12.479], [4.64, 6.795, 9.715], [0.469, 8.68, 7.34], [9.09, 5.178, 6.095], [5.422, 7.452, 10.941], [5.279, 3.87, 8.76], [5.278, 9.122, 12.92], [10.352, 9.984, 6.564], [1.262, 6.713, 12.248], [9.045, 0.523, 12.397], [9.738, 0.863, 8.695], [10.199, 3.202, 11.963], [5.798, 6.813, 6.978], [9.015, 5.247, 10.156], [4.536, 1.378, 8.802], [9.944, 0.983, 7.094], [3.575, 8.362, 7.426], [0.071, 1.184, 15.814], [6.461, 5.6, 6.149], [1.434, 6.042, 14.877], [6.073, 9.755, 6.819], [4.993, 1.028, 13.374], [9.519, 5.755, 8.714], [6.605, 8.215, 6.667], [3.15, 3.108, 7.185], [6.627, 10.364, 8.235], [1.504, 2.949, 9.114], [10.481, 7.232, 6.823], [4.702, 1.287, 23.988], [4.028, 0.342, 21.281], [1.199, 8.008, 25.378], [1.197, 9.262, 23.794], [2.524, 5.401, 18.269], [6.448, 5.423, 24.277], [8.282, 0.22, 20.17], [1.202, 6.536, 23.99], [6.448, 4.048, 25.747], [8.196, 9.264, 23.795], [9.949, 5.425, 24.277], [4.701, 2.756, 25.379], [3.03, 8.452, 21.922], [6.329, 6.374, 20.302], [10.086, 1.24, 20.593], [9.952, 5.226, 22.151], [8.199, 6.539, 23.987], [6.648, 6.312, 18.2], [8.149, 5.334, 20.262], [1.202, 4.01, 23.798], [6.63, 7.758, 21.794], [6.473, 10.299, 22.165], [9.889, 6.376, 20.458], [1.16, 8.919, 21.687], [1.296, 3.883, 21.713], [2.951, 1.609, 25.805], [2.949, 4.05, 25.756], [9.87, 10.369, 22.148], [8.22, 3.807, 21.609], [9.944, 1.61, 25.805], [2.951, 6.86, 25.805], [6.43, 5.058, 22.152], [9.83, 7.891, 21.773], [4.83, 9.436, 17.971], [4.752, 5.28, 20.204], [6.448, 9.3, 25.753], [8.2, 1.292, 23.979], [4.699, 6.538, 23.986], [2.924, 2.567, 21.904], [9.947, 0.174, 24.278], [4.634, 3.934, 21.614], [6.448, 6.857, 25.804], [9.949, 6.86, 25.803], [4.705, 9.263, 23.792], [4.696, 4.011, 23.796], [2.949, 0.174, 24.277], [3.06, 0.392, 18.778], [8.8, 2.732, 19.91], [1.198, 1.286, 23.994], [4.943, 8.972, 21.659], [4.701, 8.008, 25.377], [8.372, 7.841, 19.546], [2.949, 9.301, 25.746], [8.199, 2.758, 25.374], [7.069, 1.729, 19.319], [6.472, 2.748, 21.019], [8.199, 4.016, 23.792], [6.454, 1.607, 25.802], [8.198, 8.008, 25.378], [9.948, 4.051, 25.749], [6.451, 0.171, 24.277], [1.186, 7.588, 20.021], [7.509, 5.151, 13.104], [10.487, 7.278, 15.538], [8.144, 9.226, 21.602], [1.471, 2.571, 19.929], [1.199, 2.76, 25.382], [8.145, 4.064, 15.996], [2.95, 5.422, 24.282], [9.944, 9.301, 25.75], [5.692, 0.415, 18.876], [2.915, 5.091, 22.184], [7.66, 7.604, 17.895], [2.795, 4.584, 12.638], [3.088, 1.346, 20.205], [1.994, 7.035, 18.492], [0.662, 7.031, 17.496], [8.76, 7.213, 16.683], [8.317, 1.61, 17.516], [7.397, 7.724, 12.645], [10.085, 2.661, 22.012], [6.632, 8.837, 17.32], [0.081, 0.839, 18.534], [2.583, 2.928, 17.673], [3.918, 0.763, 14.839], [1.464, 0.234, 20.881], [5.183, 8.27, 19.754], [0.723, 4.911, 20.001], [0.597, 9.103, 15.4], [2.188, 0.456, 14.375], [1.544, 3.837, 18.432], [6.892, 1.808, 15.27], [6.664, 3.29, 16.002], [0.036, 3.493, 17.586], [3.137, 8.121, 17.944], [6.184, 3.092, 17.671], [9.438, 6.824, 13.947], [4.181, 2.624, 19.786], [1.389, 5.478, 13.225], [9.97, 1.786, 17.327], [4.384, 10.12, 16.064], [4.007, 2.172, 15.551]]}, "structure_after_r2SCAN": {"cell_angstrom": [10.5, 10.5, 31.0], "elements": "O O O O O O O O O O Si O O Si O Si O Si Si Si O O Si O Si Si O O O O O O O O O Si Si Si Si O O O O Si Si Si Si O O O O O O Si O Si Si Si O Si Si O O O Si O O O O O O O O O Hf O O Hf O O O O Hf Hf O Hf Hf O O O O O O O Hf Hf Hf O O O Hf O O O O Hf O O O O O Hf Hf O O O O Hf O O O Hf Hf O O Hf Hf O O O Hf O Hf O O Hf Hf O Hf O Hf O O O V O Tc V O O O O O O O O V O O O O O V O Tc O O O O O V V O O", "tags": "111111010110011001101100110001111110100000001100101011010100010101000000212212122222111121121111122112211112221212222211212122112222211111212211111111111111111111111111111111", "positions_angstrom": [[3.38, 2.789, 10.807], [5.274, 6.487, 13.375], [9.6, 10.324, 11.008], [1.55, 0.503, 10.001], [0.068, 4.31, 13.115], [9.046, 2.187, 12.332], [4.453, 9.65, 6.956], [10.09, 0.073, 13.481], [8.537, 1.467, 6.508], [9.125, 6.432, 11.248], [3.84, 4.249, 11.399], [7.376, 3.233, 5.195], [0.946, 4.693, 7.197], [5.998, 5.033, 13.284], [5.733, 0.132, 10.79], [6.876, 3.673, 9.118], [5.668, 2.308, 6.72], [5.93, 0.079, 12.4], [1.939, 2.076, 10.388], [7.638, 4.477, 6.236], [7.467, 4.751, 10.137], [6.974, 2.12, 9.606], [7.037, 1.801, 5.98], [3.736, 7.984, 9.015], [0.749, 0.16, 14.585], [0.04, 10.35, 9.694], [4.227, 7.091, 6.609], [0.634, 2.072, 6.788], [2.06, 8.692, 7.09], [9.889, 3.993, 10.594], [5.317, 4.145, 12.115], [3.849, 5.505, 10.328], [7.521, 0.163, 12.688], [1.036, 2.33, 11.697], [5.861, 4.341, 14.791], [10.15, 5.696, 7.22], [8.478, 6.596, 12.719], [1.544, 3.213, 7.526], [5.978, 0.838, 9.367], [6.539, 0.26, 5.603], [0.088, 8.867, 8.922], [5.784, 6.479, 8.585], [7.687, 3.846, 7.734], [4.573, 2.698, 7.846], [5.819, 7.735, 12.475], [4.65, 6.811, 9.719], [0.469, 8.68, 7.34], [9.09, 5.178, 6.095], [5.431, 7.479, 10.945], [5.279, 3.87, 8.76], [5.289, 9.174, 12.935], [10.352, 9.984, 6.564], [1.316, 6.647, 12.157], [9.049, 0.557, 12.352], [9.738, 0.863, 8.695], [10.227, 3.226, 11.968], [5.798, 6.813, 6.978], [9.018, 5.268, 10.153], [4.536, 1.378, 8.802], [9.944, 0.983, 7.094], [3.575, 8.362, 7.426], [0.294, 1.391, 15.586], [6.461, 5.6, 6.149], [1.552, 6.135, 14.824], [6.073, 9.755, 6.819], [5.05, 1.156, 13.225], [9.519, 5.755, 8.714], [6.605, 8.215, 6.667], [3.15, 3.108, 7.185], [6.627, 10.364, 8.235], [1.504, 2.949, 9.114], [10.481, 7.232, 6.823], [4.987, 1.544, 23.75], [4.374, 0.63, 21.007], [1.485, 8.265, 25.14], [1.482, 9.519, 23.557], [2.823, 5.713, 18.005], [6.734, 5.68, 24.04], [8.583, 0.494, 19.928], [1.487, 6.793, 23.752], [6.733, 4.306, 25.51], [8.481, 9.521, 23.557], [10.234, 5.682, 24.04], [4.987, 3.013, 25.142], [3.299, 8.818, 21.713], [6.592, 6.654, 20.096], [10.383, 1.53, 20.355], [10.261, 5.51, 21.888], [8.484, 6.796, 23.75], [6.824, 6.548, 18.007], [8.425, 5.626, 20.039], [1.488, 4.268, 23.56], [6.903, 8.038, 21.58], [6.758, 10.584, 21.919], [10.151, 6.683, 20.192], [1.424, 9.231, 21.455], [1.546, 4.21, 21.453], [3.236, 1.866, 25.568], [3.234, 4.307, 25.518], [10.146, 10.646, 21.908], [8.508, 4.083, 21.367], [10.23, 1.867, 25.567], [3.237, 7.117, 25.568], [6.71, 5.323, 21.912], [10.08, 8.175, 21.519], [5.047, 9.711, 17.74], [5.011, 5.564, 20.003], [6.734, 9.557, 25.515], [8.485, 1.549, 23.741], [4.985, 6.796, 23.748], [3.149, 2.802, 21.67], [10.232, 0.431, 24.041], [4.937, 4.203, 21.382], [6.733, 7.114, 25.567], [10.235, 7.117, 25.566], [4.991, 9.52, 23.555], [4.982, 4.268, 23.559], [3.234, 0.431, 24.04], [3.256, 0.786, 18.585], [9.069, 3.018, 19.685], [1.484, 1.544, 23.757], [5.22, 9.258, 21.426], [4.986, 8.265, 25.14], [8.572, 8.126, 19.287], [3.235, 9.558, 25.509], [8.485, 3.015, 25.136], [7.339, 1.975, 19.125], [6.767, 3.002, 20.83], [8.485, 4.273, 23.554], [6.739, 1.864, 25.564], [8.484, 8.265, 25.141], [10.233, 4.308, 25.511], [6.737, 0.428, 24.039], [1.478, 7.887, 19.844], [7.586, 5.246, 13.05], [10.632, 7.415, 15.413], [8.421, 9.5, 21.367], [1.733, 2.914, 19.675], [1.485, 3.017, 25.144], [8.468, 4.097, 15.639], [3.236, 5.679, 24.044], [10.23, 9.558, 25.512], [5.952, 0.684, 18.616], [3.191, 5.341, 21.937], [7.815, 7.844, 17.666], [2.851, 4.566, 12.656], [3.398, 1.688, 20.029], [2.211, 7.304, 18.301], [0.797, 7.251, 17.396], [8.898, 7.342, 16.497], [8.562, 1.91, 17.292], [7.419, 7.808, 12.629], [10.374, 2.944, 21.777], [6.793, 9.055, 17.02], [0.344, 1.117, 18.294], [2.937, 3.261, 17.469], [3.904, 0.942, 14.613], [1.76, 0.553, 20.692], [5.428, 8.536, 19.533], [1.018, 5.259, 19.719], [0.72, 9.246, 15.349], [2.256, 0.444, 14.072], [1.846, 4.14, 18.174], [6.986, 1.841, 15.181], [6.978, 3.365, 15.855], [0.345, 3.731, 17.321], [3.299, 8.438, 17.742], [6.488, 3.37, 17.533], [9.554, 6.946, 13.839], [4.526, 2.941, 19.59], [1.449, 5.476, 13.206], [10.231, 2.052, 17.083], [4.469, 10.444, 15.925], [3.773, 2.404, 15.18]]}, "run_times": ["melt and quench of 2 cells with the learned potential PET-MAD, 64 runs (174 atoms): 2,580 to 5,944 s each on 4 vCPUs (AMD EPYC, Intel Xeon).", "r²SCAN relaxation, 127 runs (174 atoms): 127 to 1,290 s each on 16 vCPUs (AMD EPYC, Intel Xeon).", "HSE06 single point, 4 runs (174 atoms): 1,443 to 2,003 s each on 16 vCPUs (Intel Xeon)."]}